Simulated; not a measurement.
{"formula": "Ti8Nb2CrSb5", "space_group": "I422", "property": "magnetic moments under pressure", "method": {"name": "r²SCAN, from cells of slightly less and more volume with the shape and atoms relaxed, at 0 K", "program": "dft", "known_error": "In our tests of r²SCAN on three strongly magnetic metals, the net moment's fall with pressure was within 12% of the measured one in two of them, but three times too small in YFe₂, and in 29 crystals whose d ln m/d ln V was 1 or more, another meta-GGA found no magnetic order in half, and typically differed by a factor of two in the rest."}, "notes": ["The values leave out spin–orbit coupling.", "The remaining notes are on the crystal's structure and ground state.", "r²SCAN puts the magnetic metals Cr, Fe and Co too low in energy beside many of their compounds, so one that has been made can seem unstable, most of all where that element is among its competing phases.", "r²SCAN can give a metal moments that are too large, or that the real one lacks, and can choose the wrong order."], "values": {"log_moment_slope_with_log_volume": 3.5, "hydrostatic_bulk_modulus_GPa": 123}, "structure": {"cell": {"a": 10.499, "c": 5.326}, "sites": [["Ti", "16k", 0.0725, 0.2207, 0.7623], ["Nb", "4c", 0, 0.5, 0], ["Cr", "2a", 0, 0, 0], ["Sb", "2b", 0, 0, 0.5], ["Sb", "8j", 0.3324, 0.8324, 0.25]], "relaxed_in": "r²SCAN", "starting_structure": "a calculated one, made by putting other elements into a structure from the Materials Project or the Crystallography Open Database and relaxing it with the learned potential PET-OMat"}, "ground_state": {"method": "r²SCAN", "program": "dft", "energy_above_hull_meV_per_atom": 49, "magnetic_order": "antiferromagnetic"}, "notes_on_the_results": {"notes": ["With 2% less and more volume (steps of 0.02 in ln V), and the shape and atoms relaxed, in the same magnetic order, the pressure changes by +2.56 and −2.35 GPa, which is a bulk modulus of 123 GPa. Each 1% of volume changes a by 0.29% and c by 0.41%.", "The integral of the spin density's size, which is 0.40 μB per atom, changes by −7.13% when squeezed and by +6.85% when stretched, so d ln m/d ln V is 3.50."]}, "run_times": {"this_property": ["r²SCAN relaxation in a fixed cell, 5 runs (32 atoms, 160 k-points, spin-polarised): from 2.3 min to 3.9 min (both of those: 3 steps) on 16 vCPUs (Intel Xeon), summing to 16 min."]}}